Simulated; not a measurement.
{"formula": "GdYb(PO4)2", "space_group": "I-4m2", "property": "Bader charges", "method": {"name": "r²SCAN, with Bader's analysis of the density", "program": "our DFT code", "known_error": "In our tests on over 100 crystals, our DFT code's and VASP's mean charges of an element differed by 0.01 e in the median, and by about 0.3 e at most, in perchlorates, where our DFT code's match a calculation with all the electrons."}, "notes": ["A Bader charge is not an oxidation state: in a salt it's usually smaller, and in an alloy it also counts how the atoms share the space.", "Our own script averages the atoms' charges, and gives any maximum of the density on a bond between two like atoms of a non-metal or metalloid to those atoms.", "The values leave out spin–orbit coupling.", "The remaining notes are on the crystal's structure and ground state.", "r²SCAN binds trivalent Yb too weakly, by about 0.6 eV for each Yb atom beyond its usual error, and divalent YbCl₂ by 0.4, in our tests against measurement. It also puts Yb's filled 4f levels too high, which narrows the gap of a compound of divalent Yb or closes it.", "Beside the open 4f shell of trivalent Ce, Eu or Yb, the gap in r²SCAN usually opens at the 4f levels, and was 4 to 8 times too narrow in our tests on five oxides.", "r²SCAN can choose the wrong magnetic order, or give one to a crystal that really has none."], "caution": "Some of these results are doubtful; see the notes after them.", "values": {"mean_charges_e": null}, "structure": {"cell": {"a": 6.918, "c": 6.038}, "sites": [["Gd", "2a", 0, 0, 0], ["Yb", "2c", 0, 0.5, 0.25], ["P", "2b", 0, 0, 0.5], ["P", "2d", 0, 0.5, 0.75], ["O", "8i", 0.1761, 0, 0.6568], ["O", "8i", 0.3274, 0, 0.0892]], "relaxed_in": "r²SCAN", "starting_structure": "a calculated one from the Alexandria database"}, "ground_state": {"method": "r²SCAN", "program": "our DFT code", "energy_above_hull_meV_per_atom": 4, "magnetic_order": "antiferromagnetic"}, "notes_on_the_results": {"notes": ["A run for this analysis departs from the ground state's: a moment differs by 1.92 μB. So one of the two isn't converged, or they are in different states. For that reason its figures, which follow, don't count as the crystal's values.", "Bader charges, in e, as each element's mean: Gd +2.28, Yb +2.30, P +3.88 and O −1.54.", "The atoms' regions have mean volumes, in Å³, of: Gd 13.4, Yb 11.9, P 2.7 and O 14.2."]}, "run_times": {"this_property": ["Our DFT code, r²SCAN single point with Bader charges (48 atoms, 75 k-points, spin-polarised): 27 min on 16 vCPUs (Intel Xeon)."]}}